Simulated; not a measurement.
{"formula": "Zr2RhAl", "space_group": "Amm2", "property": "electric field gradients and quadrupole couplings", "method": {"name": "r²SCAN", "program": "dft", "known_error": "In our tests on 74 crystals, 83 quadrupole couplings of various elements lay typically 10% from the measured ones, and within 25% four times in five, though small ones can be far off."}, "notes": ["The gradients are for atoms at rest. Vzz is the tensor's principal value of largest size. A coupling is the size of eQVzz/h, for the isotope's tabulated quadrupole moment Q (Stone, IAEA, INDC(NDS)-0833, 2021). A site's number counts its element's sites in the structure's order."], "caution": "Some of these results are doubtful; see the notes after them.", "values": {"sites": {"Zr1": {"Vzz_1e21_V_per_m2": 4.92, "asymmetry": 0.31, "isotope": "91Zr", "quadrupole_coupling_size_MHz": 20.9, "highest_NQR_line_MHz": 6.17}, "Zr2": {"Vzz_1e21_V_per_m2": 1.2, "asymmetry": 0.03, "isotope": "91Zr", "quadrupole_coupling_size_MHz": 5.09, "highest_NQR_line_MHz": 1.53}, "Rh": {"Vzz_1e21_V_per_m2": 7.11, "asymmetry": 0.1}, "Al": {"Vzz_1e21_V_per_m2": 2.08, "asymmetry": 0.33, "Vzz_axis": "along b", "isotope": "27Al", "quadrupole_coupling_size_MHz": 7.39, "highest_NQR_line_MHz": 2.17}}}, "structure": {"cell": {"a": 4.231, "b": 3.427, "c": 10.459}, "sites": [["Zr", "2a", 0, 0, 0], ["Zr", "2b", 0.5, 0, 0.2983], ["Rh", "2a", 0, 0, 0.7357], ["Al", "2b", 0.5, 0, 0.5776]], "relaxed_in": "r²SCAN", "starting_structure": "a calculated one from the Alexandria database"}, "ground_state": {"method": "r²SCAN", "program": "dft", "energy_above_hull_meV_per_atom": 94, "magnetic_order": "none"}, "notes_on_the_results": {"notes": ["By Löwdin's projections, Al's p orbital along the axis of Vzz holds 0.78 electrons, and the two across it 0.89 each on average. These counts move charge from anions to cations, so they compare only between sites with like neighbours, and to about 0.03 electron. In our tests an imbalance of under 0.2 electron followed the gradient poorly.", "At Zr1, Zr2 and Rh, a coarser mesh of k-points may change the gradient by up to a quarter, or by 0.04 × 10²¹ V/m² where it is small."]}, "run_times": {"this_property": ["r²SCAN single point with electric field gradients, 2 runs (4 atoms): 15 s (4,992 k-points) and 27 s (13,068 k-points) on 16 vCPUs.", "r²SCAN single point (4 atoms, 3,000 k-points): 60 s on 4 vCPUs (Intel Xeon).", "Together these used 15 vCPU-minutes."]}}